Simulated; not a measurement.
{"formula": "Tb(SeO3)Cl", "space_group": "Pnma", "property": "electric field gradients and quadrupole couplings", "method": {"name": "r²SCAN", "program": "our DFT code", "known_error": "In our tests on 74 crystals, 83 quadrupole couplings of various elements lay typically 10% from the measured ones, and within 25% four times in five, though small ones can be far off."}, "notes": ["The gradients are for atoms at rest. Vzz is the tensor's principal value of largest size. A coupling is the size of eQVzz/h, for the isotope's tabulated quadrupole moment Q (Stone, IAEA, INDC(NDS)-0833, 2021). A site's number counts its element's sites in the structure's order.", "Any hyperfine field from the 4f moments of Tb is left out.", "The remaining notes are on the crystal's structure and ground state.", "Tb is calculated as trivalent, with its 4f electrons held in the core, so their moment and levels are left out. Its PAW file is pslibrary's, regenerated with an added f projector that was set by agreement with VASP.", "Tb's filled 4f level can really lie above the anions' bands, and narrow the gap greatly.", "The gap in r²SCAN is usually too narrow, unless a real 4f level lies inside it."], "values": {"sites": {"Tb": {"Vzz_1e21_V_per_m2": null}, "Se": {"Vzz_1e21_V_per_m2": -36.1, "asymmetry": 0.17}, "Cl": {"Vzz_1e21_V_per_m2": 5.17, "asymmetry": 0.34, "Vzz_axis": "at 18° to its shortest bond (to Tb)", "isotope": "35Cl", "quadrupole_coupling_size_MHz": 10.2, "highest_NQR_line_MHz": 5.2}, "O1": {"Vzz_1e21_V_per_m2": 13.1, "asymmetry": 0.16, "isotope": "17O", "quadrupole_coupling_size_MHz": 8.13, "highest_NQR_line_MHz": 2.43}, "O2": {"Vzz_1e21_V_per_m2": 13.2, "asymmetry": 0.1, "isotope": "17O", "quadrupole_coupling_size_MHz": 8.2, "highest_NQR_line_MHz": 2.45}}}, "structure": {"cell": {"a": 7.308, "b": 6.977, "c": 8.832}, "sites": [["Tb", "4c", 0.1046, 0.25, 0.0385], ["Se", "4c", 0.2117, 0.25, 0.6319], ["Cl", "4c", 0.4376, 0.25, 0.1841], ["O", "4c", 0.2507, 0.25, 0.8185], ["O", "8d", 0.1413, 0.5736, 0.069]], "relaxed_in": "r²SCAN", "starting_structure": "a calculated one from the Materials Project"}, "ground_state": {"method": "r²SCAN", "program": "our DFT code", "energy_above_hull_meV_per_atom": 0, "magnetic_order_without_4f_moments": "none"}, "notes_on_the_results": {"notes": ["In 10²¹ V/m², Vzz comes out as −11.7 (asymmetry 0.41) at Tb. That isn't given as a value, since the 4f electrons are frozen as a round shell, which leaves out their own gradient.", "By Löwdin's projections, Cl's p orbital along the axis of Vzz holds 1.77 electrons, and the two across it 1.89 each on average. These counts move charge from anions to cations, so they compare only between sites with like neighbours, and to about 0.03 electron. In our tests an imbalance of under 0.2 electron followed the gradient poorly."]}, "run_times": {"this_property": ["Our DFT code, r²SCAN single point with electric field gradients (24 atoms, 96 k-points): 11 s on 16 vCPUs (AMD EPYC).", "Our DFT code, r²SCAN single point (24 atoms, 96 k-points): 22 s on 16 vCPUs (AMD EPYC).", "Together these used 8.8 vCPU-minutes."]}}